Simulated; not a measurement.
{"series": "Ni(CH2CHCH2)(Cp)* → Ni(CH2CCH2)(Cp)* + H* (Cp is cyclopentadienyl, C5H5) on NiSi₂(111)", "what_changes": "the layer that covers the face", "about": "These values are gathered from the members' own records, and the series may have further members that aren't given here. A pair of members is compared in the methods that have both. The methods disagree on it if two put it in opposite orders, each by more than any stated margin, and it's otherwise too close to tell if one is within that margin. Signs are counted likewise. A percentage is null where the mean size is within the margin. Agreement between methods doesn't show that they're right.", "quantities": [{"quantity": "the top above the free molecule, in eV", "methods_and_checks": ["Plane-wave PAW DFT. rev-vdW-DF2 made the structures and vibrations, from starts that learned potentials proposed, and r²SCAN+rVV10, optB88-vdW and RPBE are single points on those structures. optB88-vdW is close kin to rev-vdW-DF2, so their agreement shows little. RPBE has no dispersion, so it binds large fragments too weakly, to the slab and to each other. A star marks what is adsorbed. Energies are electronic, with no zero-point energy unless they say so. PET-MAD ran with D3 dispersion. A covered cell keeps its whole layer, and no barrier to getting through that is counted. Against 15 barriers of small molecules on Ru, Rh, Ir and NiAl, derived from measurements (three are those of functionals that match molecular beams, one of them RPBE), the mean absolute error was 0.41 eV (46% of the mean size) in rev-vdW-DF2, 0.50 (55%) in r²SCAN+rVV10, 0.35 (39%) in optB88-vdW and 0.16 (18%) in RPBE. On average rev-vdW-DF2 put the 7 from the gas 0.56 eV (77%) too low, the 5 splittings on the surface 0.29 eV (31%) too low and the 3 recombinations 0.28 eV (22%) too high. In rev-vdW-DF2, 29 differences between them of over 0.2 eV (0.87 on average) were 58% off, and 86% had the right sign. So rev-vdW-DF2 missed our pass mark (0.2 eV and 25%, with differences under 50% off and 85% right in sign). RPBE met it. Trends between faces are barely tested. No measured case had a halogen, a precursor or a large ligand, or was on Mo or a silicide. That check is of clean faces. Among spectators only two values were checked, water's binding among O on Ru and CO's barrier to burning among O on Rh (with 0.44 of a layer, against the measured 0.5), and the mean absolute error was 0.18 eV (20% of the mean size) in rev-vdW-DF2, 0.33 (37%) in r²SCAN+rVV10, 0.18 (21%) in optB88-vdW and 0.27 (30%) in RPBE. These are too few for a pass."], "members": [{"member": "none", "note": "On the lowest proposed path DFT couldn't converge this step's saddle, so the barrier is only an estimate, which may be too high or too low.", "rev-vdW-DF2": -0.71, "r²SCAN+rVV10": -0.85, "optB88-vdW": -0.8, "RPBE": 0.58}, {"member": "N(CH3)2*, 3 in the cell, or 2.6 a nm²", "rev-vdW-DF2": 0.41, "r²SCAN+rVV10": 0.43, "optB88-vdW": 0.24, "RPBE": 2.47}, {"member": "CH2CHCH2*, 6 in the cell, or 5.2 a nm²", "note": "Its own record lists doubts. ", "r²SCAN+rVV10": 1.83, "optB88-vdW": 1.8, "RPBE": 3.95}, {"member": "CH3*, 6 in the cell, or 5.2 a nm²", "rev-vdW-DF2": 1.08, "r²SCAN+rVV10": 0.99, "optB88-vdW": 0.97, "RPBE": 3.36}, {"member": "H*, 6 in the cell, or 5.2 a nm²", "note": "The saddle's mode hardly changes the reacting C–H distance, so it's mainly another motion, such as a turn, a slide or an approach to the slab.", "rev-vdW-DF2": -0.22, "r²SCAN+rVV10": -0.26, "optB88-vdW": -0.33, "RPBE": 1.18}, {"member": "I*, 6 in the cell, or 5.2 a nm²", "note": "Its own record lists doubts.", "rev-vdW-DF2": 0.06, "r²SCAN+rVV10": -0.14, "optB88-vdW": -0.06, "RPBE": 1.8}, {"member": "Cl*, 9 in the cell, or 7.8 a nm²", "note": "Its own record lists doubts. ", "rev-vdW-DF2": 2.35, "r²SCAN+rVV10": 2.33, "optB88-vdW": 2.25, "RPBE": 4.27}, {"member": "Ni*, 18 in the cell, or 15.6 a nm²", "rev-vdW-DF2": -1.33, "r²SCAN+rVV10": -1.68, "optB88-vdW": -1.11, "RPBE": 0.82}, {"member": "Si*, 18 in the cell, or 15.6 a nm²", "note": "On the lowest proposed path DFT couldn't converge this step's saddle, so the barrier is only an estimate, which may be too high or too low. Its own record lists doubts. ", "r²SCAN+rVV10": 0.42, "optB88-vdW": 0.23, "RPBE": 1.45}]}]}